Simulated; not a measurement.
{"formula": "Na2Lu3(TeO3)4I3", "space_group": "P2/c", "property": "orbital make-up of the electronic states", "method": {"name": "r²SCAN, with Löwdin's projections of the states", "program": "our DFT code", "known_error": "In our tests on 61 crystals, our DFT code and VASP agreed within 0.05 eV on a centre and 1 point on a share nine times in ten, but another choice of orbitals often changes a share by 10 to 60% of itself, and typically moves a centre by 0.1 eV, or by 0.3 for an early metal's d and 0.7 for a metal's p."}, "notes": ["Our DFT code projects the states on free atoms' orbitals, made orthogonal by Löwdin's method, and our own script averages over energy, so counts and shares are approximate.", "A shell's centre is the mean energy of the middle 80% of its filled states, over all its element's atoms, and its marks are the means around their 10% and 90% points. Its count includes its share of the bonds, so a formally empty shell has one too.", "What a shell has below the lowest energy that is counted, as in the 2s bands of N, O and F, is left out, so its count can be short.", "Energies are from the valence-band top, and states are counted down to −12 eV, or −17 for Te 5s. A shell may have gaps between its marks, so its centre is a mean and needn't be a level. Weight in a distant band can pull a mark far out, and the centre too.", "The shares of the highest filled and the lowest empty state are means over any states that are degenerate with them. Those within 0.3 eV can differ, since a flatter band nearby can outweigh that state.", "The rest of the states lies in shells that aren't named, such as most elements' outer s, or in no orbital, as between the atoms. Most metals' empty p shells aren't projected on, so their neighbours' counts and shares take in part of that weight.", "The d shell of Lu is wide enough to take in part of the neighbours' states, so its weight in the filled states can be too high.", "r²SCAN puts Lu's filled 4f levels too high, so their centre is too shallow.", "These states are calculated without spin–orbit coupling, which would split I 5p, Lu 4f and Te 5p.", "The remaining notes are on the crystal's structure and ground state.", "The gap in r²SCAN is typically 20 to 30% too narrow, by our tests.", "With spin–orbit coupling a gap in r²SCAN is usually too narrow, so it needn't be nearer the real one than the gap without."], "caution": "The crystal's structure or ground state is in some doubt; see the notes after the results.", "values": {"filled_shells": {"Lu 5d": {"electrons_per_atom": 1.1, "centre_eV": -4.29, "lower_mark_eV": -6.6, "upper_mark_eV": -2.3}, "Lu 4f": {"electrons_per_atom": 14.0, "centre_eV": -3.45, "lower_mark_eV": -3.8, "upper_mark_eV": -3.0}, "Te 5s": {"electrons_per_atom": 1.4, "centre_eV": -9.29, "lower_mark_eV": -10.8, "upper_mark_eV": -2.0}, "Te 5p": {"electrons_per_atom": 2.0, "centre_eV": -5.17, "lower_mark_eV": -6.5, "upper_mark_eV": -2.2}, "I 5p": {"electrons_per_atom": 5.5, "centre_eV": -1.49, "lower_mark_eV": -3.3, "upper_mark_eV": -0.4}, "O 2p": {"electrons_per_atom": 5.0, "centre_eV": -3.68, "lower_mark_eV": -6.3, "upper_mark_eV": -2.0}}, "shares_within_0.3_eV_of_the_valence_band_top_percent": {"I 5p": 93, "O 2p": 3, "Te 5p": 2, "Te 5s": 1, "the rest": 1}, "shares_within_0.3_eV_of_the_conduction_band_bottom_percent": {"Te 5p": 56, "O 2p": 20, "Lu 5d": 6, "I 5p": 3, "the rest": 16}, "shares_of_the_highest_filled_state_percent": {"I 5p": 98, "O 2p": 1, "the rest": 1}, "shares_of_the_lowest_empty_state_percent": {"Te 5p": 58, "O 2p": 20, "Lu 5d": 4, "I 5p": 3, "the rest": 15}}, "structure": {"cell": {"a": 9.256, "b": 5.529, "c": 16.646, "beta": 89.95}, "sites": [["Na", "4g", 0.2965, 0.2349, 0.0877], ["Lu", "2e", 0, 0.2531, 0.25], ["Lu", "4g", 0.0009, 0.2471, 0.9154], ["Te", "4g", 0.2443, 0.2107, 0.434], ["Te", "4g", 0.2479, 0.2936, 0.7324], ["I", "2f", 0.5, 0.2422, 0.25], ["I", "4g", 0.4963, 0.2555, 0.9173], ["O", "4g", 0.1195, 0.0819, 0.3549], ["O", "4g", 0.1266, 0.4239, 0.8137], ["O", "4g", 0.1266, 0.4551, 0.4785], ["O", "4g", 0.1334, 0.043, 0.6877], ["O", "4g", 0.1526, 0.0083, 0.0068], ["O", "4g", 0.157, 0.4916, 0.1587]], "relaxed_in": "r²SCAN", "starting_structure": "a calculated one from the Materials Project"}, "ground_state": {"method": "r²SCAN", "program": "our DFT code", "energy_above_hull_meV_per_atom": 0, "magnetic_order": "none"}, "notes_on_the_results": {"notes": ["The remaining notes are on the crystal's structure and ground state.", "The ground state's band edges weren't searched for again with spin–orbit coupling, so its gap with that may be too wide."]}, "run_times": {"this_property": ["Our DFT code, r²SCAN single point with density of states (48 atoms, 45 k-points, 240-point k-mesh for the density of states): 3.2 min on 16 vCPUs (AMD EPYC)."]}}